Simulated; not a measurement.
{"formula": "SnGeO4", "space_group": "I4_1md", "property": "electric field gradients and quadrupole couplings", "method": {"name": "r²SCAN", "program": "dft", "known_error": "In our tests on 74 crystals, 83 quadrupole couplings of various elements lay typically 10% from the measured ones, and within 25% four times in five, though small ones can be far off."}, "notes": ["The gradients are for atoms at rest. Vzz is the tensor's principal value of largest size. A coupling is the size of eQVzz/h, for the isotope's tabulated quadrupole moment Q (Stone, IAEA, INDC(NDS)-0833, 2021). A site's number counts its element's sites in the structure's order.", "Spin–orbit coupling is left out, which can move the gradients at and beside Sn. In our tests it moved some heavy elements' by next to nothing, and Bi's in Bi₂Se₃ by over half.", "The remaining notes are on the crystal's structure and ground state.", "The gap of an oxide of Zn, Cd, In or tetravalent Sn in r²SCAN is often half the real one."], "structure": {"cell": {"a": 6.506, "c": 6.074}, "sites": [["Sn", "4a", 0, 0, 0], ["Ge", "4a", 0, 0, 0.497], ["O", "8b", 0, 0.1902, 0.2671], ["O", "8b", 0, 0.1944, 0.7327]], "relaxed_in": "r²SCAN", "starting_structure": "a calculated one from the Alexandria database"}, "values": {"sites": {"Sn": {"Vzz_1e21_V_per_m2": 8.27, "asymmetry": 0.42}, "Ge": {"Vzz_1e21_V_per_m2": 6.8, "asymmetry": 0.39, "isotope": "73Ge", "quadrupole_coupling_size_MHz": 32.2, "highest_NQR_line_MHz": 5.31}, "O1": {"Vzz_1e21_V_per_m2": -11.3, "asymmetry": 0.45, "Vzz_axis": "at right angles to c", "isotope": "17O", "quadrupole_coupling_size_MHz": 7.01, "highest_NQR_line_MHz": 2.03}, "O2": {"Vzz_1e21_V_per_m2": -11.8, "asymmetry": 0.43, "Vzz_axis": "at right angles to c", "isotope": "17O", "quadrupole_coupling_size_MHz": 7.32, "highest_NQR_line_MHz": 2.12}}}, "ground_state": {"method": "r²SCAN", "program": "dft", "energy_above_hull_meV_per_atom": 50, "magnetic_order": "none"}, "notes_on_the_results": {"notes": ["By Löwdin's projections, O1's p orbital along the axis of Vzz holds 1.88 electrons, and the two across it 1.60 each on average; O2's p orbital along the axis of Vzz holds 1.88 electrons, and the two across it 1.58 each on average. These counts move charge from anions to cations, so they compare only between sites with like neighbours, and to about 0.03 electron. In our tests such counts followed large changes of a gradient, but not always those of about 10%."]}, "run_times": {"this_property": ["r²SCAN single point with electric field gradients (12 atoms, 7×7×7 k-mesh): 9 s on 4 vCPUs (AMD EPYC).", "r²SCAN single point (12 atoms, 7×7×7 k-mesh): 14 s on 4 vCPUs (AMD EPYC).", "Together these used 92 vCPU-seconds."]}}